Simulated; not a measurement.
{"formula": "NaGdTiO4", "space_group": "Pbcm", "property": "relaxed structure and formation energy", "method": {"name": "r²SCAN", "program": "dft", "known_error": "On oxides and halides in our tests, it missed measured formation enthalpies by 0.07 eV per atom and volumes by 1% on average. Its competing phases and elements may have used one too. Put on one zero, their energies agreed within 0.13 meV per atom in nine of ten, but about one magnetic run in fifty ended in another state."}, "notes": ["A learned potential took the relaxation's first steps, and DFT finished it. No distortion of lower symmetry was looked for, except any that an order of spins or orbitals brings, so the crystal may be unstable against one.", "The hull is built from a list of measured and predicted phases of these elements, in the same method. Most of those were relaxed by a learned potential and then loosely by DFT, which in a few left the potential's cell as it was.", "In our tests the cohesive energies of 22 transition metals missed by 0.4 eV per atom on average, and a compound carries its elements' errors in proportion.", "A label such as O1 counts that element's sites, in the structure's order.", "In a wide-gap oxide of Ti, V, Nb, Ta, Mo or W, the gap in r²SCAN is typically 0 to 15% below the measured edge of absorption, by our tests.", "r²SCAN can choose the wrong magnetic order, or give one to a crystal that really has none."], "structure": {"cell": {"a": 12.571, "b": 5.353, "c": 5.252}, "sites": [["Na", "4d", 0.0854, 0.0016, 0.25], ["Gd", "4d", 0.3929, 0.0203, 0.25], ["Ti", "4d", 0.2329, 0.5073, 0.25], ["O", "4c", 0.2564, 0.25, 0], ["O", "4c", 0.7181, 0.25, 0], ["O", "4d", 0.0951, 0.5399, 0.25], ["O", "4d", 0.4334, 0.4417, 0.25]], "relaxed_in": "r²SCAN", "before_relaxation": {"source": "a calculated one from the Materials Project", "space_group": "Pbcm", "cell": {"a": 12.654, "b": 5.423, "c": 5.311}, "sites": [["Na", "4d", 0.0863, 0.0083, 0.25], ["Gd", "4d", 0.3934, 0.0225, 0.25], ["Ti", "4d", 0.2348, 0.5082, 0.25], ["O", "4c", 0.2563, 0.25, 0], ["O", "4c", 0.7155, 0.25, 0], ["O", "4d", 0.0966, 0.5416, 0.25], ["O", "4d", 0.4348, 0.4351, 0.25]]}}, "values": {"formation_energy_eV_per_atom": -3.222, "energy_above_hull_meV_per_atom": 13, "cohesive_energy_eV_per_atom": 6.24, "band_gap_eV": 3.0, "gap_is_direct": true, "least_direct_gap_eV": 3.0, "density_g_per_cm3": 5.49, "volume_Å3_per_atom": 12.62, "magnetic_order": "antiferromagnetic", "kind_of_order_is_decided_in_this_method": true, "net_moment_μB_per_formula_unit": 0.0, "dimensions_of_bonding": 3, "is_polar": false, "nearest_neighbours_Å": {"Ti–O": 1.74, "Gd–O": 2.22, "Na–O": 2.28}, "neighbours": {"Na": "7 O at 2.28 to 2.88 Å [2 more O at 3.10 Å]", "Gd": "8 O at 2.22 to 2.68 Å [1 more O at 3.14 Å]", "Ti": "6 O (5 at 1.74 to 1.95 and 1 at 2.55 Å)", "O1": "2 Ti at 1.93 Å (162° apart), 2 Gd at 2.49 Å and 2 Na at 2.85 Å", "O2": "2 Ti at 1.95 Å (143° apart) and 2 Gd at 2.40 Å", "O3": "1 Ti at 1.74 Å and 5 Na at 2.28 to 2.88 Å", "O4": "4 Gd (1 at 2.22, 1 at 2.31 and 2 at 2.68 Å) and 1 Ti at 2.55 Å"}, "shortest_distances_of_other_pairs_Å": {"Na–Ti": 3.21, "Gd–Ti": 3.29, "Na–Na": 3.39, "Gd–Gd": 3.6, "Ti–Ti": 3.69, "Na–Gd": 3.87}, "lowest_mixture_of_other_formulas": [{"formula": "Gd2TiO5", "space_group": "Pnma", "share_of_atoms": 0.571, "formation_energy_eV_per_atom": -3.664, "structure_is_from": "the Materials Project"}, {"formula": "Na2TiO3", "space_group": "C2/c", "share_of_atoms": 0.429, "formation_energy_eV_per_atom": -2.663, "structure_is_from": "Alexandria"}], "energy_above_that_mixture_meV_per_atom": 13}, "notes_on_the_results": {"notes": ["Through its 7 O, Na shares faces with 2 Na and 1 Ti, edges with 6 Na, 1 Gd and 2 Ti, and corners with 4 Na, 2 Gd and 2 Ti. Through its 8 O, Gd shares faces with 2 Gd and 3 Ti, edges with 1 Na, 2 Gd and 1 Ti, and corners with 2 Na, 6 Gd and 1 Ti. Through its 6 O, Ti shares faces with 1 Na and 3 Gd, edges with 2 Na and 1 Gd, and corners with 2 Na, 1 Gd and 4 Ti (Ti–O–Ti 143 to 162°).", "The formation energy is relative to bcc Na, ferromagnetic hcp Gd, ω-Ti (lower in r²SCAN than its usual form) and O₂ molecules.", "Another structure of this formula, one from the Materials Project in space group P4/nmm, lies 7 meV per atom above the crystal.", "The relaxed crystal is itself among the listed phases, one from the Materials Project, and the Materials Project or the COD lists a sample in its space group.", "The band gap is direct, at Γ."]}, "run_times": {"relaxation_and_ground_state": ["The learned potential PET-OMat, first guess at the structure, which DFT may not use (28 atoms): 9 s on 4 vCPUs (AMD EPYC).", "r²SCAN single point, 5 runs (28 atoms, spin-polarised): from 25 s (32 k-points, light settings) to 43 s (36 k-points, light settings) on 4 vCPUs (AMD EPYC), summing to 3.0 min.", "r²SCAN single point, 14 runs (spin-polarised): from 10 s (28 atoms, 36 k-points, light settings) to 50 s (28 atoms, 100 k-points) on 16 vCPUs (AMD EPYC), summing to 5.9 min.", "r²SCAN relaxation (28 atoms, 36 k-points, spin-polarised, 7 steps): 21 s on 16 vCPUs (AMD EPYC).", "r²SCAN single point with band energies, 2 runs (28 atoms, 100 k-points, spin-polarised): 37 s (bands at 4 k-points) and 74 s (bands at 70 k-points) on 16 vCPUs (AMD EPYC).", "Together these used 2.4 vCPU-hours."]}}